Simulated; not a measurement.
{"material": "NiAl(110) on LaScO₃(010) (orthorhombic perovskite structure)", "family": "metal films on oxides and halides", "design": {"metal": "NiAl(110)", "substrate": "LaScO3(010)"}, "interface": "NiAl(110) on LaScO₃(010) (orthorhombic perovskite structure)", "metal_structure": "caesium chloride", "model": "A clean film on a clean face, at 0 K. It is strained to a common cell with at least six of its atoms to a layer, and never to a smaller one or a multiple of that, even where the two lattices match, so it usually meets the face at many different sites. The work of adhesion is the work to part them, or twice the metal's surface energy if that is less. The contact angle follows from it by the Young–Dupré equation.", "method": "r²SCAN+rVV10 with PAW, in the DFT code. The learned potential PET-MAD searched for the face's reconstruction and the film's placing, and DFT relaxed the lowest that it found, with the ceramic's lower half held and the film's outer layers rigid. There is no dipole correction. The film was laid on two reconstructions. The first is from a search of the face's smallest cell, and the second is the lowest that fits this cell from further searches, of larger cells too. The work is counted from the more stable interface, which is the second, to the lower of the two bare slabs and of the two free films. The structures, the distances and the work before the sides relax are that interface's. The ceramic's surface energy is that of the lowest reconstruction that PET-MAD found in short searches of the face's smallest cell and of larger ones, by r²SCAN+rVV10, with its own PAW datasets and a smooth cutoff centred on 540 eV. It was relaxed on the slab's top, and the underside's share was taken off, so that the value is for a slab with it on both faces. A longer search might lower it. The metal's surface energy is for the film's own strain, by r²SCAN+rVV10, with its own PAW datasets and a smooth cutoff centred on 480 eV. The crystal was strained in the plane as the film is, and its planes' spacing was relaxed. A slab of eight such planes, with one cell in the plane and so no room to reconstruct, was relaxed, and counted from that crystal. With no strain that method gives 2.00 J/m², against 2.00 at 450 eV in the DFT code. Each material's crystal and the ceramic's surface energy were calculated once beforehand, and aren't among this design's timed runs. The crystals are from the DFT code.", "check_against_measurements": {"summary": "The work of adhesion was compared with published wetting, mostly read at second hand (Harding 1970, Ogino 1973, Li 1992, Gladkikh 2015, and others). Nearly all is of liquid drops, whose works were divided by 0.78, the median ratio of the liquids' measured tensions to the calculated surface energies. On 46 pairs, changes were 0.73 J/m² off, against 0.84 for predicting none, but changes of substrate alone were no better than predicting none, and Fe, Co and Ni on silica came out about 1 J/m² too low. So the least change is supported only for a change of metal. A single contact angle, fitted to all pairs, does better, at 0.60. Pairs that reacted in the laboratory were left out, though some are allowed here, such as Ti on MgO. The angle was not scored, and the height and the barrier are unchecked. Three pairs that were found later, on Y₂O₃ and BaTiO₃, were missed by 0.4 to 0.6 J/m², and leave those figures nearly as they are. Only 16 of the listed crystals were compared, so the rest are unchecked, as are films of Sb, Bi and compounds.", "properties": {"work of adhesion": {"bar": "missed, with an error in a change of 0.73 J/m² where at most 0.45 was allowed, and 73% of signs right where 80% were needed", "least_change_taken_as_resolved": "0.8 J/m²"}}, "failed": {"a work of adhesion's change between two substrates": "an error in a change of 0.68 J/m², against a bar of 0.45 and 0.60 for predicting no change"}}, "warnings": ["This face is polar, so half of its outermost plane was moved to the slab's other side. A real one may be compensated otherwise.", "The film is perfectly ordered, and none of its elements is let gather at a face. Its contact angle is only formal."], "caution": "Some of these results are doubtful; see the notes after them.", "work_of_adhesion_J_per_m2": 1.45, "work_to_part_J_per_m2": 1.45, "work_to_part_before_sides_relax_J_per_m2": 2.07, "work_to_part_by_PET_MAD_J_per_m2": 1.01, "given_back_as_sides_relax_J_per_m2": {"film": 0.37, "ceramic": 0.25}, "contact_angle_degrees": 104, "metal_surface_energy_J_per_m2": 1.89, "ceramic_surface_energy_mean_of_both_faces_J_per_m2": 1.75, "first_layer_above_highest_ceramic_atom_angstrom": 1.96, "first_layer_to_nearest_ceramic_atom": {"Al–Sc": {"least_angstrom": 2.94, "mean_angstrom": 3.26, "film_atoms": 6, "film_atoms_near_the_least": 4, "near_means_within_angstrom": 0.35}, "Al–O": {"least_angstrom": 1.82, "mean_angstrom": 2.65, "film_atoms": 6, "film_atoms_near_the_least": 3, "near_means_within_angstrom": 0.35}, "Al–La": {"least_angstrom": 3.71, "mean_angstrom": 4.28, "film_atoms": 6, "film_atoms_near_the_least": 2, "near_means_within_angstrom": 0.35}, "Ni–Sc": {"least_angstrom": 2.59, "mean_angstrom": 3.78, "film_atoms": 6, "film_atoms_near_the_least": 2, "near_means_within_angstrom": 0.35}, "Ni–O": {"least_angstrom": 3.26, "mean_angstrom": 3.49, "film_atoms": 6, "film_atoms_near_the_least": 4, "near_means_within_angstrom": 0.35}, "Ni–La": {"least_angstrom": 4.41, "mean_angstrom": 4.69, "film_atoms": 6, "film_atoms_near_the_least": 4, "near_means_within_angstrom": 0.35}}, "in_the_top_angstrom_of_a_cell_of_the_bare_face": "4 O and 2 Sc, over the 2 cells that the film spans, for the reconstruction under the film", "area_angstrom2": 65.4, "film_principal_strains": [-0.0087, -0.0471], "angle_as_laid_between_film_shortest_in_plane_bond_and_face_shortest_repeat_degrees": 53.7, "k_mesh": [5, 2, 1], "electron_barrier_with_HSE06_edges_eV": 2.29, "ceramic_HSE06_gap_on_its_mesh_eV": 5.86, "barrier_range_over_the_middle_atoms_eV": 0.44, "barrier_definition": "The bulk's HSE06 conduction edge, lined up on the electrostatic potential at the slab's middle atoms, less the slab's r²SCAN+rVV10 Fermi level. The range is the span of those atoms' line-ups. That span is between single sites of a thin, relaxed slab, and isn't the mean's error. In 173 test designs the innermost atoms alone moved the mean by at most about 0.25 eV.", "crystals": ["LaScO₃ is indexed in Pnma, with a = 5.776 Å, b = 8.071 Å, c = 5.665 Å, as DFT relaxed it. It started from the Crystallography Open Database's entry 1532823, which PET-MAD relaxed first.", "NiAl is indexed in Pm-3m, with a = 2.857 Å, as DFT relaxed it. It started from the Crystallography Open Database's entry 9008802, which PET-MAD relaxed first."], "structure_relaxed_by_PET_MAD": {"cell_angstrom": [[5.665, 0.0, 0.0], [0.0, 11.551, 0.0], [0.0, 0.0, 35.475]], "elements": ["Sc", "Sc", "O", "O", "O", "O", "La", "La", "La", "La", "O", "O", "O", "O", "O", "O", "O", "O", "Sc", "Sc", "Sc", "Sc", "O", "O", "O", "O", "La", "La", "La", "La", "O", "O", "O", "O", "O", "O", "O", "O", "Sc", "Sc", "Sc", "Sc", "O", "O", "O", "O", "La", "La", "La", "La", "O", "O", "O", "O", "O", "O", "O", "O", "Sc", "Sc", "Sc", "Sc", "O", "O", "O", "O", "La", "La", "La", "La", "O", "O", "O", "O", "O", "O", "O", "O", "Sc", "Sc", "Al", "Al", "Al", "Al", "Al", "Al", "Ni", "Ni", "Ni", "Ni", "Ni", "Ni", "Al", "Al", "Al", "Al", "Al", "Al", "Ni", "Ni", "Ni", "Ni", "Ni", "Ni", "Al", "Al", "Al", "Al", "Al", "Al", "Ni", "Ni", "Ni", "Ni", "Ni", "Ni", "Al", "Al", "Al", "Al", "Al", "Al", "Ni", "Ni", "Ni", "Ni", "Ni", "Ni"], "positions_angstrom": [[2.74, 2.979, 5.5], [2.74, 8.755, 5.5], [1.393, 1.767, 5.837], [1.393, 7.543, 5.837], [1.782, 4.508, 5.894], [1.782, 10.283, 5.894], [2.696, 0.258, 7.429], [2.696, 6.034, 7.429], [0.179, 3.242, 7.424], [0.179, 9.017, 7.424], [3.546, 2.675, 7.278], [3.546, 8.45, 7.278], [4.959, 5.476, 7.501], [4.959, 11.252, 7.501], [1.659, 4.567, 9.017], [1.659, 10.343, 9.017], [1.191, 1.709, 8.992], [1.191, 7.485, 8.992], [2.867, 2.889, 9.463], [2.867, 8.665, 9.463], [5.61, 0.015, 9.402], [5.61, 5.791, 9.402], [3.99, 1.208, 9.883], [3.99, 6.984, 9.883], [4.49, 4.072, 9.923], [4.49, 9.847, 9.923], [2.88, 5.53, 11.47], [2.88, 11.305, 11.47], [5.61, 2.636, 11.471], [5.61, 8.411, 11.471], [2.289, 3.058, 11.447], [2.289, 8.834, 11.447], [0.55, 0.185, 11.461], [0.55, 5.961, 11.461], [4.507, 4.068, 13.063], [4.507, 9.844, 13.063], [3.99, 1.18, 13.063], [3.99, 6.956, 13.063], [0.0, 0.0, 13.481], [0.0, 5.776, 13.481], [2.832, 2.888, 13.481], [2.832, 8.664, 13.481], [1.168, 1.694, 13.932], [1.175, 7.455, 13.939], [1.667, 4.577, 13.943], [1.668, 10.352, 13.908], [2.766, 0.244, 15.476], [2.774, 6.035, 15.512], [0.046, 3.128, 15.493], [0.068, 8.907, 15.49], [3.38, 2.705, 15.53], [3.396, 8.438, 15.51], [5.135, 5.568, 15.55], [5.092, 11.353, 15.495], [1.76, 4.669, 17.286], [1.67, 10.368, 17.03], [1.124, 1.743, 17.105], [1.141, 7.504, 17.142], [2.837, 2.861, 17.544], [2.835, 8.689, 17.542], [5.662, 11.527, 17.503], [-0.002, 5.8, 17.556], [3.988, 1.164, 17.983], [3.984, 6.957, 17.981], [4.543, 4.045, 18.002], [4.519, 9.848, 17.964], [2.86, 5.56, 19.468], [2.815, 11.296, 19.594], [5.582, 2.468, 19.522], [0.03, 8.557, 19.564], [3.972, 1.149, 21.214], [1.534, 4.425, 21.764], [4.457, 7.395, 21.248], [4.336, 4.218, 20.93], [0.602, 6.146, 19.622], [0.603, 0.138, 19.476], [2.264, 8.988, 19.502], [2.252, 2.854, 19.586], [-0.082, 5.664, 21.499], [2.934, 2.917, 21.521], [4.272, 8.082, 22.913], [4.279, 4.297, 23.951], [4.247, 12.068, 22.918], [7.088, 8.19, 23.745], [7.113, 4.321, 23.634], [7.102, 11.956, 23.735], [5.565, 10.075, 23.786], [5.644, 6.279, 24.049], [5.652, 2.306, 24.004], [2.963, 10.064, 23.801], [2.912, 6.308, 24.028], [2.876, 2.333, 24.045], [4.269, 10.077, 25.842], [4.258, 6.244, 25.971], [4.283, 2.353, 25.957], [7.099, 10.076, 25.81], [7.114, 6.248, 25.93], [7.087, 2.351, 25.933], [5.683, 8.164, 25.926], [5.711, 4.306, 25.944], [5.688, 11.973, 25.928], [2.851, 8.18, 25.93], [2.83, 4.293, 25.936], [2.852, 11.987, 25.92], [4.27, 8.15, 27.954], [4.27, 4.299, 27.954], [4.27, 12.0, 27.954], [7.102, 8.15, 27.954], [7.102, 4.299, 27.954], [7.102, 12.0, 27.954], [5.686, 10.075, 27.954], [5.686, 6.225, 27.954], [5.686, 2.374, 27.954], [2.853, 10.075, 27.954], [2.853, 6.225, 27.954], [2.853, 2.374, 27.954], [4.27, 10.075, 29.975], [4.27, 6.225, 29.975], [4.27, 2.374, 29.975], [7.102, 10.075, 29.975], [7.102, 6.225, 29.975], [7.102, 2.374, 29.975], [5.686, 8.15, 29.975], [5.686, 4.299, 29.975], [5.686, 12.0, 29.975], [2.853, 8.15, 29.975], [2.853, 4.299, 29.975], [2.853, 12.0, 29.975]]}, "structure_relaxed_by_DFT": {"cell_angstrom": [[5.665, 0.0, 0.0], [0.0, 11.551, 0.0], [0.0, 0.0, 35.475]], "elements": ["Sc", "Sc", "O", "O", "O", "O", "La", "La", "La", "La", "O", "O", "O", "O", "O", "O", "O", "O", "Sc", "Sc", "Sc", "Sc", "O", "O", "O", "O", "La", "La", "La", "La", "O", "O", "O", "O", "O", "O", "O", "O", "Sc", "Sc", "Sc", "Sc", "O", "O", "O", "O", "La", "La", "La", "La", "O", "O", "O", "O", "O", "O", "O", "O", "Sc", "Sc", "Sc", "Sc", "O", "O", "O", "O", "La", "La", "La", "La", "O", "O", "O", "O", "O", "O", "O", "O", "Sc", "Sc", "Al", "Al", "Al", "Al", "Al", "Al", "Ni", "Ni", "Ni", "Ni", "Ni", "Ni", "Al", "Al", "Al", "Al", "Al", "Al", "Ni", "Ni", "Ni", "Ni", "Ni", "Ni", "Al", "Al", "Al", "Al", "Al", "Al", "Ni", "Ni", "Ni", "Ni", "Ni", "Ni", "Al", "Al", "Al", "Al", "Al", "Al", "Ni", "Ni", "Ni", "Ni", "Ni", "Ni"], "positions_angstrom": [[2.74, 2.979, 5.5], [2.74, 8.755, 5.5], [1.393, 1.767, 5.837], [1.393, 7.543, 5.837], [1.782, 4.508, 5.894], [1.782, 10.283, 5.894], [2.696, 0.258, 7.429], [2.696, 6.034, 7.429], [0.179, 3.242, 7.424], [0.179, 9.017, 7.424], [3.546, 2.675, 7.278], [3.546, 8.45, 7.278], [4.959, 5.476, 7.501], [4.959, 11.252, 7.501], [1.659, 4.567, 9.017], [1.659, 10.343, 9.017], [1.191, 1.709, 8.992], [1.191, 7.485, 8.992], [2.867, 2.889, 9.463], [2.867, 8.665, 9.463], [5.61, 0.015, 9.402], [5.61, 5.791, 9.402], [3.99, 1.208, 9.883], [3.99, 6.984, 9.883], [4.49, 4.072, 9.923], [4.49, 9.847, 9.923], [2.88, 5.53, 11.47], [2.88, 11.305, 11.47], [5.61, 2.636, 11.471], [5.61, 8.411, 11.471], [2.289, 3.058, 11.447], [2.289, 8.834, 11.447], [0.55, 0.185, 11.461], [0.55, 5.961, 11.461], [4.507, 4.068, 13.063], [4.507, 9.844, 13.063], [3.99, 1.18, 13.063], [3.99, 6.956, 13.063], [0.0, 0.0, 13.481], [0.0, 5.776, 13.481], [2.832, 2.888, 13.481], [2.832, 8.664, 13.481], [1.165, 1.709, 13.918], [1.168, 7.469, 13.918], [1.671, 4.589, 13.926], [1.671, 10.364, 13.897], [2.771, 0.26, 15.48], [2.778, 6.03, 15.509], [0.046, 3.132, 15.504], [0.06, 8.914, 15.489], [3.368, 2.74, 15.529], [3.388, 8.454, 15.494], [5.145, 5.59, 15.545], [5.102, 11.386, 15.484], [1.749, 4.661, 17.275], [1.682, 10.376, 17.041], [1.134, 1.732, 17.111], [1.145, 7.506, 17.14], [2.835, 2.874, 17.556], [2.839, 8.685, 17.521], [5.665, 11.532, 17.49], [0.006, 5.788, 17.554], [3.985, 1.151, 17.949], [3.983, 6.943, 17.942], [4.544, 4.034, 17.999], [4.536, 9.821, 17.879], [2.873, 5.632, 19.49], [2.8, 11.293, 19.554], [5.568, 2.441, 19.549], [0.043, 8.591, 19.515], [3.981, 1.131, 21.19], [1.513, 4.41, 21.735], [4.447, 7.405, 21.196], [4.321, 4.223, 20.894], [0.611, 6.145, 19.598], [0.57, 0.064, 19.478], [2.291, 8.96, 19.493], [2.235, 2.786, 19.581], [-0.081, 5.668, 21.458], [2.922, 2.914, 21.485], [4.252, 8.071, 22.882], [4.275, 4.304, 23.917], [4.254, 12.079, 22.905], [7.083, 8.201, 23.702], [7.109, 4.332, 23.598], [7.099, 11.956, 23.698], [5.533, 10.082, 23.797], [5.641, 6.286, 24.012], [5.65, 2.312, 23.96], [2.986, 10.07, 23.805], [2.909, 6.314, 23.993], [2.87, 2.338, 24.012], [4.266, 10.083, 25.82], [4.258, 6.241, 25.915], [4.281, 2.368, 25.899], [7.096, 10.08, 25.746], [7.11, 6.255, 25.871], [7.082, 2.358, 25.874], [5.677, 8.171, 25.887], [5.717, 4.309, 25.895], [5.68, 11.981, 25.877], [2.853, 8.184, 25.882], [2.817, 4.302, 25.89], [2.852, 11.994, 25.88], [4.267, 8.157, 27.899], [4.267, 4.306, 27.899], [4.267, 12.007, 27.899], [7.099, 8.157, 27.899], [7.099, 4.306, 27.899], [7.099, 12.007, 27.899], [5.683, 10.082, 27.899], [5.683, 6.232, 27.899], [5.683, 2.381, 27.899], [2.85, 10.082, 27.899], [2.85, 6.232, 27.899], [2.85, 2.381, 27.899], [4.267, 10.082, 29.92], [4.267, 6.232, 29.92], [4.267, 2.381, 29.92], [7.099, 10.082, 29.92], [7.099, 6.232, 29.92], [7.099, 2.381, 29.92], [5.683, 8.157, 29.92], [5.683, 4.306, 29.92], [5.683, 12.007, 29.92], [2.85, 8.157, 29.92], [2.85, 4.306, 29.92], [2.85, 12.007, 29.92]]}, "notes_on_the_results": {"warnings": ["The first layer has been pulled out of shape. For 2 of its 6 Al, the nearest atom of the film's other layers is 3.29 to 3.31 Å away, against 2.47 Å as it was laid. Parting the film just behind that layer wasn't calculated.", "The lowest reconstruction that was found lies 0.07 J/m² below the bare slab to which the work to part is counted, but doesn't fit this cell. So the work may be up to that much too high. The searches were short, so there may be lower ones.", "To fit the cell, the film's area is reduced by over 5%. The metal's surface energy is that strained film's. The comparison with measurements used unstrained ones, so it doesn't test this one.", "The work to part, the contact angle and any cap on the work of adhesion are the strained film's too. A thick film or a drop would shed the strain, and its values would need a less strained cell."]}, "run_times": ["search of a film's placings with PET-MAD (128 atoms): 164 s on 16 vCPUs (AMD EPYC).", "r²SCAN+rVV10 relaxation of a slab, 5 runs (48 to 128 atoms): 49 to 1,087 s each on 16 vCPUs (AMD EPYC, Intel Xeon).", "r²SCAN+rVV10 single point of a bare slab, 2 runs (80 atoms): 54 to 68 s each on 16 vCPUs (Intel Xeon).", "r²SCAN+rVV10 single point of a bare film in the DFT code, 2 runs (48 atoms): 51 to 53 s each on 16 vCPUs (Intel Xeon).", "r²SCAN+rVV10 single point of a joined cell, 2 runs (128 atoms): 126 to 314 s each on 16 vCPUs (Intel Xeon).", "r²SCAN+rVV10 single point of a crystal (20 atoms): 7 s on 16 vCPUs (AMD EPYC).", "HSE06 single point of a crystal (20 atoms): 34 s on 16 vCPUs (Intel Xeon).", "search of a film's placings with PET-MAD (128 atoms): 163 s on 16 vCPUs (AMD EPYC).", "r²SCAN+rVV10 relaxation of a joined cell (128 atoms): 292 s on 16 vCPUs (AMD EPYC).", "r²SCAN+rVV10 relaxation of a bare slab, 2 runs (80 atoms): 230 to 598 s each on 16 vCPUs (Intel Xeon).", "r²SCAN+rVV10 relaxation of a bare film in the DFT code, 2 runs (48 atoms): 115 to 351 s each on 16 vCPUs (Intel Xeon).", "r²SCAN+rVV10 relaxation of a metal's crystal and slab, 2 runs (16 atoms): 19 to 28 s each on 16 vCPUs (AMD EPYC)."]}